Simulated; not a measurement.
{"formula": "Ag2VI3O11", "space_group": "Pbca", "property": "relaxed structure and ground state", "method": {"name": "RPBE", "program": "dft", "in_general": "The crystal is relaxed with density functional theory in a plane-wave PAW code, using RPBE, a GGA functional, with spin. DFT starts from a learned potential's guess (PET-MAD or PET-OMat) where that lies near the starting structure, and from the starting structure too where the guess goes far. A few collinear magnetic orders are tried wherever a moment survives, and the relaxation keeps the starting symmetry unless such an order lowers it. All this is at 0 K, for perfectly ordered crystals, without zero-point energy, spin–orbit coupling, a Hubbard U or long-range dispersion forces."}, "caution": "Some of these results are doubtful; see the notes after them.", "values": {"volume_Å3_per_atom": 21.68, "density_g_per_cm3": 3.71, "formation_energy_eV_per_atom": -0.539, "band_gap_eV": 1.57, "least_direct_gap_eV": 1.6, "magnetic_order": "none"}, "structure": {"cell": {"a": 7.423, "b": 41.635, "c": 9.541}, "sites": [["Ag", "8c", -0.0647, 0.0943, 0.1673], ["Ag", "8c", -0.0314, 0.2399, 0.7894], ["V", "8c", 0.1916, 0.5965, 0.7791], ["I", "8c", 0.2628, 0.6957, 0.0417], ["I", "8c", 0.2969, 0.6505, 0.5195], ["I", "8c", 0.1915, 0.0318, 0.0099], ["O", "8c", -0.1368, 0.1201, 0.8908], ["O", "8c", 0.1338, 0.6819, 0.4926], ["O", "8c", 0.1584, 0.5552, 0.8897], ["O", "8c", -0.0302, 0.0326, 0.9307], ["O", "8c", -0.0179, 0.1915, 0.4304], ["O", "8c", 0.197, 0.6236, 0.9], ["O", "8c", 0.2719, 0.7089, 0.8569], ["O", "8c", 0.2965, 0.629, 0.35], ["O", "8c", 0.3379, 0.5583, 0.1633], ["O", "8c", 0.2959, 0.7338, 0.1367], ["O", "8c", 0.0909, 0.089, 0.7367]], "relaxed_in": "RPBE", "starting_structure": "a measured one from the Crystallography Open Database", "before_relaxation": {"space_group": "Pbca", "cell": {"a": 7.172, "b": 35.245, "c": 7.776}, "sites": [["Ag", "8c", 0.0529, 0.0834, 0.2249], ["Ag", "8c", 0.0536, 0.2385, 0.7829], ["V", "8c", 0.0485, 0.5805, 0.7778], ["I", "8c", 0.1777, 0.6847, 0.0531], ["I", "8c", 0.1871, 0.6484, 0.5332], ["I", "8c", 0.2482, 0.0076, 0.0165], ["O", "8c", 0.0179, 0.1196, 0.8801], ["O", "8c", 0.0458, 0.6867, 0.4612], ["O", "8c", 0.0545, 0.5301, 0.9022], ["O", "8c", 0.0561, 0.0369, 0.9447], ["O", "8c", 0.0747, 0.1869, 0.4173], ["O", "8c", 0.0835, 0.6055, 0.947], ["O", "8c", 0.1813, 0.6896, 0.8229], ["O", "8c", 0.202, 0.6213, 0.3351], ["O", "8c", 0.2211, 0.5312, 0.2225], ["O", "8c", 0.2207, 0.7336, 0.1053], ["O", "8c", 0.2348, 0.0738, 0.6925]]}}, "measured": ["The calculation began from the structure of COD 7024504 (Sun et al., Dalton transactions (Cambridge, England : 2003), 2010, doi:10.1039/b917907k)."], "notes_on_the_results": {"notes": ["Relaxed Ag₂VO₂(IO₃)₃: space group Pbca, 136 atoms in the primitive cell, 21.68 Å³ per atom, 3.71 g/cm³", "Neighbours: Ag1 has 5 O (2 at 2.25 and 3 at 2.90 to 3.01 Å, the nearest two 175° apart) [1 more O at 3.43 Å]. Ag2 has 4 O at 2.36 to 2.61 Å [AgO₄, with angles of 80 to 147°]. V has 5 O (2 at 1.61 to 1.69 and 3 at 1.94 to 2.13 Å, the nearest two 106° apart) [VO₅ square pyramid]. I1, I2 and I3 have 3 O at 1.80 to 1.94 Å [IO₃ trigonal pyramid]. O1 has 1 I at 1.94 Å, 1 V at 1.94 Å (I–O–V 125°) and 1 Ag at 2.90 Å. O2, O4 and O5 have 1 I at 1.80 to 1.85 Å. O3 has 1 I at 1.87 Å and 1 V at 2.03 Å (I–O–V 133°). O6 has 1 V at 1.61 Å. O7 and O10 have 1 I at 1.84 to 1.85 Å and 2 Ag at 2.36 to 2.61 Å. O8 has 1 I at 1.85 Å and 1 Ag at 2.25 Å (I–O–Ag 112°). O9 has 1 I at 1.85 Å and 2 Ag at 2.25 and 2.99 Å. O11 has 2 V at 1.69 and 2.13 Å (158° apart). The shortest V–V distance is 3.75 Å and Ag–Ag 3.79 Å.", "The strongest bonds, judged by their lengths, form layers and chains, and the shortest contact between those is I–O at 2.52 Å.", "DFT ends in this structure both from the starting structure and from a learned potential's guess.", "Formation energy: −0.539 eV per atom, from fcc Ag (space group Fm-3m), bcc V (space group Im-3m), solid I₂ (space group Cmce) and O₂ molecules.", "Magnetism: no moments survive from a start with parallel spins.", "Band gap (RPBE): 1.57 eV, indirect, from Γ to a point near k = (0.42, 0, 0.11). The least direct gap is 1.60 eV, at Γ. Here k is in the reciprocal axes of the conventional cell."], "on_the_method": {"caveats": ["Its layers, chains or molecules are all but unbound in this functional, so its volume probably depends on where the relaxation stopped."]}}, "run_times": {"this_calculation": ["The learned potential PET-OMat, first guess at the structure, which DFT may not use (136 atoms): 37 s on 4 vCPUs (AMD EPYC).", "RPBE single point, 2 runs (136 atoms, 12 k-points, spin-polarised): 2.0 to 3.2 min each on 16 vCPUs (AMD EPYC).", "RPBE relaxation, unconverged (136 atoms, 18 k-points, 30 steps): 20 min on 16 vCPUs (AMD EPYC).", "RPBE relaxation, 5 runs (136 atoms): from 51 s (9 k-points, 2 steps) to 7.6 min (9 k-points, 15 steps) on 16 vCPUs, summing to 19 min.", "RPBE single point with band energies, 2 runs (136 atoms, 9 k-points): 1.9 min (bands at 24 k-points) and 3.9 min (bands at 26 k-points) on 16 vCPUs.", "Together these used 13 vCPU-hours."]}}